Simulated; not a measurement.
{"formula": "C8HF7N2", "space_group": "P3_2", "property": "effective masses", "method": {"name": "r²SCAN+rVV10 without spin–orbit coupling or phonons, as the bare bands' conductivity masses, averaged over each edge's carriers at 300 K", "program": "The DFT code and BoltzTraP2 26.3.1"}, "notes": ["A carrier's mass is the harmonic mean over directions.", "The distance to the next band is the least at one k-point, among the states within 0.1 eV of the edge.", "A density-of-states mass gives the effective density of states at 300 K, and can lie under the conductivity mass where a band isn't parabolic.", "Values are capped at 50 mₑ. A heavier mass is only rough, and the interpolation's noise can make it far too light.", "The remaining notes are on the crystal's structure and ground state.", "In a crystal of molecules, the gap in r²SCAN+rVV10 was typically 35 to 45% narrower than by G₀W₀ in our tests."], "structure": {"cell": {"a": 12.856, "c": 4.321}, "sites": [["C", "3a", 0.0111, 0.3196, 0], ["C", "3a", 0.0898, 0.2952, 0.1743], ["C", "3a", 0.2064, 0.3827, 0.3219], ["C", "3a", 0.2826, 0.0775, 0.2271], ["C", "3a", 0.3596, 0.1693, 0.0287], ["C", "3a", 0.4165, -0.0046, 0.2467], ["C", "3a", 0.4647, 0.1732, 0.9452], ["C", "3a", 0.4934, 0.0874, 0.0555], ["H", "3a", 0.1275, 0.0951, 0.3091], ["N", "3a", 0.052, 0.1785, 0.178], ["N", "3a", 0.1735, 0.0492, 0.343], ["F", "3a", 0.0867, 0.5302, 0.005], ["F", "3a", 0.0791, 0.7539, 0.8362], ["F", "3a", 0.1538, 0.7087, 0.4435], ["F", "3a", 0.1958, 0.4634, 0.4964], ["F", "3a", 0.331, 0.2482, 0.9175], ["F", "3a", 0.4999, 0.4042, 0.295], ["F", "3a", 0.5406, 0.2571, 0.7511]], "relaxed_in": "r²SCAN+rVV10", "starting_structure": "a measured one from the Crystallography Open Database"}, "values": {"electron_mass_mₑ": 11, "electron_masses_by_direction_mₑ": {"in the ab plane": "over 50", "along c": 4.0}, "electron_density_of_states_mass_mₑ": 11, "effective_density_of_conduction_states_at_300_K_per_cm3": 9.4e+20, "conduction_bottom_at": "M", "distance_to_the_next_conduction_band_eV": 0.0, "hole_mass_mₑ": 18, "hole_masses_by_direction_mₑ": {"in the ab plane": "over 50", "along c": 6.1}, "hole_density_of_states_mass_mₑ": 13, "effective_density_of_valence_states_at_300_K_per_cm3": 1.2e+21, "valence_top_at": "K", "distance_to_the_next_valence_band_eV": 0.0}, "ground_state": {"method": "r²SCAN+rVV10", "program": "dft", "energy_above_hull_meV_per_atom": 268, "magnetic_order": "none"}, "notes_on_the_results": {"notes": ["The conduction band comes within 0.02 eV of its bottom at K too.", "Electrons, whose edge lies at M: 180 mₑ in the ab plane and 3.99 along c, with a harmonic mean of 11.5. Their band comes within 0.02 eV of that edge at K, where the gap counts as direct. Their density-of-states mass, with all bands and valleys, is 11.2 mₑ. At the edge's own wavevector, the next band lies 0.02 eV higher. Among the states within 0.1 eV of the edge, that vertical distance falls to zero.", "Holes, whose edge lies at K: 320 mₑ in the ab plane and 6.13 along c, with a harmonic mean of 17.7. Their density-of-states mass, with all bands and valleys, is 13.0 mₑ. At the edge's own wavevector, the next band lies 0.01 eV lower. Among the states within 0.1 eV of the edge, that vertical distance falls to zero.", "The remaining notes are on the crystal's structure and ground state.", "Its volume ends 8% smaller and its cell's c ends 13% shorter than in the measured structure from which it began. The calculation leaves out thermal and zero-point expansion."], "on_the_method": {"known_error": "We have no test on crystals of molecules or on bands as narrow as its electrons' and holes', whose masses depend strongly on the functional, and whose real carriers often hop as small polarons."}}, "run_times": {"this_property": ["r²SCAN+rVV10 single point with band energies, 5 runs (54 atoms, 18 k-points): from 20 s (bands at 2 k-points) to 4.8 min (bands at 320 k-points) on 16 vCPUs (Intel Xeon), summing to 11 min.", "BoltzTraP2, band interpolation and Boltzmann transport (54 atoms, 6 bands, 73 irreducible k-points): 5 s on 4 vCPUs (Intel Xeon).", "Together these used 2.8 vCPU-hours."]}}